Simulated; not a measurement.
{"formula": "Sc4RuIr2", "space_group": "R-3m", "property": "Bader charges", "method": {"name": "r²SCAN, with Bader's analysis of the density", "program": "our DFT code", "known_error": "In our tests on over 100 crystals, our DFT code's and VASP's mean charges of an element differed by 0.01 e in the median, and by about 0.3 e at most, in perchlorates, where our DFT code's match a calculation with all the electrons."}, "notes": ["A Bader charge is not an oxidation state: in a salt it's usually smaller, and in an alloy it also counts how the atoms share the space.", "Our own script averages the atoms' charges, and gives any maximum of the density on a bond between two like atoms of a non-metal or metalloid to those atoms.", "Electrons between the atoms, as in an electride, count as an atom's unless the density has a maximum there.", "The values leave out spin–orbit coupling."], "structure": {"cell": {"a": 4.527, "c": 21.929}, "sites": [["Sc", "6c", 0, 0, 0.1259], ["Sc", "6c", 0, 0, 0.3768], ["Ru", "3a", 0, 0, 0], ["Ir", "6c", 0, 0, 0.251]], "relaxed_in": "r²SCAN", "starting_structure": "a calculated one from the Alexandria database"}, "values": {"mean_charges_e": {"Sc": 1.52, "Ru": -1.25, "Ir": -2.42}, "mean_basin_volumes_Å3": {"Sc": 11.1, "Ru": 21.4, "Ir": 32.0}}, "ground_state": {"method": "r²SCAN", "program": "our DFT code", "energy_above_hull_meV_per_atom": 40, "magnetic_order": "none"}, "run_times": {"this_property": ["Our DFT code, r²SCAN single point with Bader charges (7 atoms, 864 k-points): 24 s on 4 vCPUs (AMD EPYC)."]}}